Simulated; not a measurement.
{"material": "amorphous Si₉₅Zn₅ oxide", "nominal_atomic_percent": {"O": 66.1, "Si": 32.2, "Zn": 1.69}, "how_its_cells_were_made": "The learned potential PET-MAD-S 1.6 cooled 6 melts of about 100 atoms (starting temperature 4400 to 4500 K) at 98 to 99 K/ps, with its pressure corrected to DFT's, to 45% of their starting temperature, and then to 300 K in a few ps. VASP, in r²SCAN+rVV10 without spin, then relaxed each glass's atoms and volume at 0 K. Springs kept the hot anions from pairing. So fast a quench leaves more disorder than a real glass has, and the composition may really crystallise or unmix.", "cells": 6, "density": {"method": "The volume that VASP's r²SCAN+rVV10 gave after the learned potential's quench.", "known_error": "It was 4% from the measured density (root mean square) in 45 oxide glasses and dense films.", "g_per_cm3": 2.31}, "thermal_conductivity": {"method": "Calculated by the harmonic theory of Allen and Feldman, in r²SCAN+rVV10 without spin, by our plane-wave PAW DFT code. That relaxed each cell's atoms again at its volume, to 0.003 eV/Å, and found its force constants by perturbation theory, at 500 eV and Γ. They were interpolated to 4×4×4 wavevectors, with the long-ranged forces of the Born charges. A mode's diffusivity sums its couplings to the others by the heat flux, and we gave that sum's delta function a Gaussian's standard deviation of 1.5 meV, which is four spacings of the lower half of the modes. The modes have Bose–Einstein statistics, and the structure is frozen at every temperature. Anharmonicity, the long free paths of sound waves, any electrons' heat and a film's interfaces are left out.", "known_error": "It usually reads low, and it failed its check on films. For about 55 bulk oxide glasses at room temperature, it gave a median 0.8 of the measured value, and 0.65 to 1.1 for eight in ten. About a quarter of those were measured as diffusivities, which we multiplied by our own heat capacities. For 19 oxide and nitride films the median was 0.8 too, but that range was 0.5 to 1.6, and it predicted the changes between one laboratory's films no better than assuming none. In–Zn and In–Ga–Zn oxides read 0.45 to 0.75, and no oxide of Hf or Zr could be checked. Other temperatures are nearly unchecked, and the cold values can be much lower still, as Si₃N₄'s was at 100 K.", "numerical_tests": "In tests on three to fourteen oxide cells each, other k-points, a higher cutoff or HSE06 moved the value at 300 K by under 2%. Twice the atoms moved Al₂O₃'s by 2%, and SiO₂'s by −1 ± 8%. VASP's force constants, with our own sum, agreed within 3% in two cells.", "at_300_k_w_per_m_k": 0.912, "its_standard_error_over_the_cells": 0.03, "by_cell_at_300_k_w_per_m_k": {"1": 0.857, "2": 0.886, "3": 0.989, "4": 0.944, "5": 0.834, "6": 0.96}, "thermal_diffusivity_at_300_k_mm2_per_s": 0.55, "by_temperature_w_per_m_k": {"100 K": 0.453, "150 K": 0.63, "200 K": 0.754, "250 K": 0.844, "300 K": 0.912, "400 K": 1.01, "500 K": 1.06, "600 K": 1.1}}, "minimum_thermal_conductivity": {"method": "Cahill and Pohl's formula, for comparison, with the speeds of sound from Voigt's averages of VASP's r²SCAN+rVV10 elastic constants. For those a learned potential proposed how the ions follow a strain.", "known_error": "For about 75 oxides and nitrides, the value at 300 K was a median 1.0 times the measured one, and 0.7 to 1.6 for eight in ten. Such cells' Young's moduli average about a fifth under the measured ones, so the speeds are probably a tenth low.", "longitudinal_and_transverse_speeds_km_per_s": [5.51, 3.35], "at_300_k_w_per_m_k": 0.99, "at_high_temperature_w_per_m_k": 1.1}, "thermodynamics": {"method": "Our harmonic sums over the same r²SCAN+rVV10 modes of our DFT code, at constant volume.", "known_error": "They weren't checked against measurements. They leave out anharmonicity, expansion, the glass transition and the configurational entropy.", "heat_capacity_j_per_g_k": {"100 K": 0.259, "150 K": 0.404, "200 K": 0.526, "250 K": 0.629, "300 K": 0.716, "400 K": 0.85, "500 K": 0.942, "600 K": 1.01}, "vibrational_entropy_at_300_k_j_per_k_and_mole_of_atoms": 14.4, "zero_point_energy_mev_per_atom": 103.0}, "vibrations": {"method": "Our sums over the same harmonic r²SCAN+rVV10 modes and Allen–Feldman diffusivities of our DFT code, with the cells pooled. A participation ratio is 1 where all atoms share a mode's energy equally.", "known_error": "They weren't checked against measurements. In four cells of various glasses, VASP's wavenumbers agreed within about 5 cm⁻¹ (root mean square). So small a cell describes the lowest band poorly, and overstates a localised mode's participation ratio.", "columns": ["per cent of the modes", "their mean diffusivity in mm²/s", "per cent of the conductivity at 300 K", "their mean participation ratio at Γ", "per cent of the infrared intensity at Γ, by the Born charges of every cell"], "by_wavenumber_per_cm": {"0 to 100": [6.7, 0.899, 18.1, 0.38, 0.1], "100 to 200": [11.4, 0.815, 27.1, 0.5, 0.3], "200 to 300": [11.6, 0.656, 20.6, 0.49, 0.7], "300 to 400": [13.1, 0.48, 15.2, 0.49, 3.6], "400 to 500": [11.8, 0.33, 8.3, 0.45, 10.8], "500 to 600": [5.2, 0.289, 2.7, 0.39, 2.4], "600 to 700": [4.8, 0.416, 2.9, 0.4, 2.9], "700 to 800": [6.4, 0.308, 2.3, 0.3, 3.6], "800 to 900": [7.3, 0.173, 1.2, 0.24, 6.8], "900 to 1000": [3.1, 0.04, 0.1, 0.07, 8.8], "1000 to 1100": [8.8, 0.152, 0.7, 0.2, 43.5], "1100 to 1200": [7.1, 0.257, 0.7, 0.23, 13.0], "1200 to 1300": [2.8, 0.24, 0.2, 0.11, 3.6]}}, "dielectric_response": {"method": "Perturbation theory in r²SCAN+rVV10 by our DFT code, on a shifted 2×2×2 mesh, with the ions' part from the harmonic modes at Γ. One soft mode can dominate that part in a cell, so these are medians over every cell.", "known_error": "These weren't themselves checked against measurements. In 356 oxide cells both constants were a median 2% above those of a method in VASP, whose static constant erred by about 25% against measured oxides. That one was 1.6 to 1.8 times too high for five of nine films with much La or Zr, and only 0.4 to 0.6 of the four highest measured constants, those of Nb₂O₅, SrTa₂O₆, LaLuO₃ and a bismuth borate.", "electronic_dielectric_constant": 2.16, "static_dielectric_constant": 3.97, "mean_born_charges_e": {"O": -1.59, "Si": 3.18, "Zn": 1.77}}, "run_times": ["r²SCAN+rVV10 relaxation, perturbation theory with a field and Allen–Feldman sums in our DFT code, 6 runs (100 to 101 atoms): 414 to 562 s each on 16 vCPUs (AMD EPYC)."]}